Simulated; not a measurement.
{"formula": "SnSbF5", "space_group": "Pbcm", "property": "band gap under pressure", "method": {"name": "r²SCAN+rVV10, from cells of slightly less and more volume with the shape and atoms relaxed, at 0 K", "program": "dft", "known_error": "In our tests of r²SCAN on nine mostly stiff crystals without moments, the gap's dE/d ln V was on average 1.0 eV from the measured one and its dE/dP 7 meV per GPa, though a soft crystal's error per GPa can be many times that."}, "notes": ["Its molecules, chains or layers are only weakly bound to one another, so the modulus, and any slope per GPa, is rough.", "The slopes leave out spin–orbit coupling, which can change them.", "The remaining notes are on the crystal's structure and ground state.", "The gap of a halide in r²SCAN+rVV10 is typically 25 to 35% too narrow, by our tests."], "caution": "Some of these results are doubtful; see the notes after them.", "values": {"gap_slope_with_pressure_meV_per_GPa": -22.6, "gap_slope_with_log_volume_eV": 0.59, "least_direct_gap_slope_with_log_volume_eV": 0.59, "hydrostatic_bulk_modulus_GPa": 26.0}, "structure": {"cell": {"a": 4.642, "b": 8.894, "c": 10.752}, "sites": [["Sn", "4c", 0.0116, 0.25, 0], ["Sb", "4d", 0.4537, 0.5211, 0.25], ["F", "4d", 0.1915, 0.693, 0.25], ["F", "8e", 0.1524, 0.0411, 0.615], ["F", "8e", 0.3649, 0.1672, 0.1094]], "relaxed_in": "r²SCAN+rVV10", "starting_structure": "a guess, made by putting other elements into another crystal's structure, and relaxing or resizing it with learned potentials"}, "ground_state": {"method": "r²SCAN+rVV10", "program": "dft", "energy_above_hull_meV_per_atom": 0, "band_gap_eV": 4.52, "band_gap_with_spin_orbit_eV": 4.49, "magnetic_order": "none"}, "notes_on_the_results": {"notes": ["With 2% less and more volume (steps of 0.02 in ln V), and the shape and atoms relaxed, the pressure changes by +0.56 and −0.48 GPa, which is a bulk modulus of 26.0 GPa. Each 1% of volume changes a by 0.48%, b by 0.35% and c by 0.17%.", "The r²SCAN+rVV10 gap changes by −13 meV when squeezed and by +10 meV when stretched, so dE/d ln V is 0.59 eV and dE/dP is −22.6 meV per GPa.", "The gap stays direct, so the least direct gap has nearly the same slope.", "A slope of under 1 eV in the volume is within the method's error, so even its sign is unsure.", "The remaining notes are on the crystal's structure and ground state.", "Learned potentials relaxed some other structures of this formula and put them higher, and DFT didn't calculate them, so one may still be lower."]}, "run_times": {"this_property": ["r²SCAN+rVV10 relaxation in a fixed cell, 6 runs (28 atoms, 96 k-points): from 16 s (1 step) to 38 s (6 steps) on 16 vCPUs (AMD EPYC), summing to 2.7 min.", "r²SCAN+rVV10 single point with band energies, 3 runs (28 atoms, 24 k-points): from 9 s (bands at 24 k-points) to 11 s (bands at 28 k-points) on 16 vCPUs (AMD EPYC), summing to 30 s.", "Together these used 51 vCPU-minutes."]}}